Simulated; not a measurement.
{"material": "amorphous Hf₇₇Al₂₃ oxynitride with 8% N", "family": "amorphous high-κ oxides", "design": {"base": "Hf", "second": "Al", "second_percent": 23, "third": null, "third_percent": 0, "fourth": null, "fourth_percent": 0, "nitrogen": 8}, "nominal_atomic_percent": {"Al": 8.18, "Hf": 27.38, "N": 5.16, "O": 59.29}, "method": "One cell of this glass, which learned potentials quenched from the melt and DFT then relaxed. One cell's values scatter about the glass's. Springs kept the hot anions from pairing. So fast a quench leaves more disorder than a real glass has, and the composition may really crystallise or unmix. VASP then calculated the cells in r²SCAN+rVV10 at one k-point, without spin. A cell counts as relaxed if no force is over 0.15 eV/Å. A learned potential proposes how the ions follow a strain or a field, and directions in which it slides are pinned. That can leave one cell's modulus a fifth too high. The moduli are Voigt's averages, an upper bound. Neighbours are counted within 1.32 times the cation's usual distance to its three nearest anions, and their means are over the cations. The mean bond length averages each kind of bond's median. The formation energy is from the elements' crystals and molecules, whose runs had their own cutoff and k-meshes, with no correction. The electrons' responses are plain r²SCAN's. The spectrum is of independent electrons on a finer mesh, with the empty bands raised by HSE06's shift. Tauc's line is fitted where α is 30,000 to 200,000 per cm, and no gap is given where it ends well below the cells' lowest transitions. The index is at 633 nm, from ε∞ in a finite field, with that spectrum's dispersion.", "check_against_measurements": {"summary": "Against measurements on dense films and bulk glasses of oxides and oxynitrides, this method's mean error, and its root-mean-square error in a change, were: density 1% low and 5% (45 cases); Young's modulus 18% low and 21% (29 cases); index 1% high and 3% (34 cases); dielectric constant κ 3% low and 37% (76 cases); Tauc gap 13% low and 23% (31 cases, and 1 with no value). Over amorphous materials of all sorts, they were 1% high and 2% for 50 bond lengths, and 1% high and 13% for 53 coordination numbers. No formation energy or thermal conductivity was compared.", "properties": {"density": {"bar": "met", "least_change_taken_as_resolved": "12%"}, "Young's modulus": {"bar": "missed, with an error in a change of 21% (23% among films), against a bar of 11% and 64% for predicting no change", "least_change_taken_as_resolved": "26%"}, "refractive index": {"bar": "missed, with an error in a change of 4.1% among films, against a bar of 3.5% and 19% for predicting no change", "least_change_taken_as_resolved": "7%"}, "dielectric constant κ": {"bar": "missed, with an error in a change of 37% (45% among films), against a bar of 15% and 90% for predicting no change", "least_change_taken_as_resolved": "57%"}, "Tauc gap": {"bar": "missed, with an error in a change of 23%, against a bar of 9% and 39% for predicting no change", "least_change_taken_as_resolved": "26%"}, "mean bond length": {"bar": "missed, with an error in a change of 2.7% among films, against a bar of 2% and 22% for predicting no change", "least_change_taken_as_resolved": "4%"}, "mean coordination number": {"bar": "missed, with an error in a change of 13% (15% among films), against a bar of 10% and 69% for predicting no change", "least_change_taken_as_resolved": "17%"}}}, "atoms_in_the_cell": {"Al": 9, "Hf": 27, "N": 5, "O": 60}, "density_g_per_cm3": 8.597, "youngs_modulus_gpa": 156.964, "mean_coordination": 6.056, "mean_bond_length_angstrom": 2.071, "formation_energy_ev_per_atom": -3.43, "static_dielectric_constant": 18.715, "refractive_index": 2.098, "tauc_gap_ev": 4.456, "bulk_modulus_gpa": 131.52, "shear_modulus_gpa": 60.32, "electronic_dielectric_constant": 4.262, "hse06_gap_between_levels_at_gamma_ev": 4.628, "failures": [], "structure_from_the_learned_potential": {"cubic_cell_side_angstrom": 10.58, "positions_angstrom": {"Al": [[4.26, 5.67, 2.786], [8.282, 6.283, 9.269], [2.871, 4.299, 4.971], [3.244, 10.33, 8.208], [5.43, 9.929, 5.863], [5.81, 5.268, 7.987], [3.38, 1.794, 6.028], [6.332, 5.674, 5.005], [3.187, 10.46, 3.725]], "Hf": [[5.743, 6.535, 0.296], [3.558, 7.361, 5.932], [0.163, 8.169, 9.429], [8.603, 4.153, 7.067], [8.257, 9.585, 0.136], [0.592, 9.86, 6.176], [3.342, 8.795, 0.784], [5.685, 0.975, 1.934], [8.363, 7.99, 6.73], [2.546, 2.937, 1.811], [2.986, 5.844, 9.44], [0.887, 0.626, 9.972], [5.762, 8.912, 8.879], [5.629, 8.219, 3.357], [9.892, 2.54, 1.647], [3.944, 2.857, 9.555], [0.17, 2.08, 4.766], [0.245, 9.324, 2.284], [7.434, 4.65, 1.979], [8.264, 0.221, 4.162], [7.127, 2.646, 9.64], [0.571, 6.464, 6.666], [8.903, 7.147, 3.542], [1.092, 2.963, 7.761], [0.181, 6.068, 1.173], [8.39, 0.447, 7.568], [6.198, 2.728, 5.257]], "N": [[6.629, 4.569, 6.427], [9.753, 8.368, 0.752], [9.055, 9.808, 6.012], [8.09, 3.073, 0.884], [4.746, 6.469, 4.395]], "O": [[4.183, 7.554, 9.842], [3.723, 1.422, 2.826], [4.957, 5.017, 9.578], [4.302, 7.233, 1.861], [1.534, 10.01, 8.249], [7.513, 4.537, 8.912], [5.547, 2.771, 8.391], [6.496, 1.7, 3.553], [9.237, 5.381, 2.542], [1.746, 8.221, 5.802], [7.619, 5.957, 0.351], [3.068, 1.535, 7.852], [6.737, 4.338, 3.885], [7.082, 0.235, 9.23], [0.335, 2.433, 9.486], [7.008, 7.005, 2.588], [4.18, 9.136, 4.691], [7.477, 0.103, 1.647], [10.05, 6.212, 9.865], [6.541, 9.717, 4.411], [5.001, 1.034, 5.91], [4.799, 9.704, 2.075], [9.143, 1.952, 3.4], [4.255, 9.208, 7.236], [2.209, 5.763, 5.623], [10.382, 8.259, 7.401], [8.863, 6.141, 7.496], [2.401, 0.495, 5.236], [3.132, 4.22, 0.373], [2.278, 9.476, 2.576], [8.484, 8.189, 8.978], [1.662, 6.931, 8.369], [4.138, 10.039, 9.728], [0.138, 1.282, 6.766], [6.451, 8.54, 0.167], [9.708, 10.361, 9.245], [4.285, 6.196, 7.375], [9.548, 3.508, 5.446], [2.664, 4.052, 8.419], [6.734, 9.395, 7.094], [9.77, 6.978, 5.302], [8.941, 9.103, 3.217], [7.282, 7.184, 5.122], [1.854, 3.012, 5.715], [10.417, 0.636, 1.156], [7.657, 1.435, 5.899], [2.589, 1.633, 0.16], [0.338, 7.339, 2.832], [3.044, 4.47, 3.2], [5.407, 2.185, 0.365], [0.633, 4.07, 1.241], [8.545, 2.373, 8.18], [1.505, 9.339, 0.15], [0.066, 0.028, 4.212], [6.464, 6.887, 8.644], [0.15, 4.608, 7.462], [1.072, 2.414, 3.026], [1.952, 6.784, 0.454], [5.438, 4.991, 1.657], [4.238, 3.313, 5.437]]}}, "structure_relaxed_by_dft": {"cubic_cell_side_angstrom": 10.557, "positions_angstrom": {"Al": [[4.249, 5.65, 2.785], [8.271, 6.271, 9.245], [2.847, 4.288, 4.973], [3.25, 10.305, 8.198], [5.417, 9.903, 5.861], [5.811, 5.235, 7.988], [3.366, 1.792, 6.021], [6.308, 5.66, 4.998], [3.19, 10.441, 3.733]], "Hf": [[5.754, 6.525, 0.323], [3.534, 7.339, 5.936], [0.191, 8.163, 9.401], [8.594, 4.148, 7.047], [8.271, 9.57, 0.148], [0.592, 9.832, 6.154], [3.324, 8.764, 0.791], [5.658, 0.978, 1.925], [8.331, 7.982, 6.706], [2.531, 2.972, 1.795], [3.0, 5.848, 9.392], [0.894, 0.618, 9.954], [5.768, 8.888, 8.879], [5.605, 8.201, 3.352], [9.886, 2.531, 1.613], [3.949, 2.874, 9.53], [0.154, 2.075, 4.743], [0.26, 9.31, 2.308], [7.421, 4.607, 1.98], [8.204, 0.232, 4.094], [7.116, 2.618, 9.602], [0.549, 6.447, 6.653], [8.877, 7.126, 3.525], [1.087, 2.95, 7.759], [0.169, 6.081, 1.159], [8.395, 0.456, 7.532], [6.177, 2.726, 5.259]], "N": [[6.61, 4.556, 6.415], [9.74, 8.314, 0.758], [9.043, 9.783, 5.977], [8.072, 3.045, 0.863], [4.721, 6.451, 4.399]], "O": [[4.204, 7.538, 9.833], [3.725, 1.414, 2.833], [4.956, 4.971, 9.571], [4.277, 7.206, 1.867], [1.543, 9.97, 8.245], [7.501, 4.527, 8.886], [5.538, 2.764, 8.338], [6.481, 1.708, 3.538], [9.218, 5.364, 2.523], [1.73, 8.198, 5.774], [7.621, 5.919, 0.354], [3.052, 1.533, 7.841], [6.722, 4.328, 3.884], [7.092, 0.264, 9.222], [0.322, 2.432, 9.494], [6.972, 6.982, 2.563], [4.164, 9.108, 4.695], [7.462, 0.076, 1.712], [10.04, 6.205, 9.81], [6.508, 9.704, 4.406], [4.986, 1.029, 5.905], [4.786, 9.678, 2.062], [9.124, 1.951, 3.368], [4.254, 9.18, 7.232], [2.195, 5.745, 5.628], [10.35, 8.243, 7.381], [8.841, 6.135, 7.474], [2.392, 0.485, 5.241], [3.112, 4.257, 0.366], [2.286, 9.452, 2.589], [8.446, 8.186, 8.967], [1.678, 6.93, 8.316], [4.132, 10.015, 9.72], [0.121, 1.27, 6.759], [6.459, 8.53, 0.185], [9.711, 10.316, 9.218], [4.275, 6.178, 7.392], [9.521, 3.53, 5.407], [2.652, 4.051, 8.392], [6.72, 9.383, 7.079], [9.736, 6.971, 5.283], [8.924, 9.075, 3.209], [7.246, 7.176, 5.092], [1.833, 2.997, 5.706], [10.36, 0.604, 1.142], [7.65, 1.437, 5.87], [2.582, 1.655, 0.162], [0.347, 7.322, 2.828], [3.03, 4.462, 3.207], [5.393, 2.183, 0.349], [0.652, 4.073, 1.24], [8.55, 2.378, 8.151], [1.492, 9.339, 0.178], [0.081, 0.025, 4.177], [6.454, 6.861, 8.645], [0.14, 4.587, 7.445], [1.067, 2.403, 3.007], [1.928, 6.824, 0.413], [5.428, 4.966, 1.665], [4.218, 3.309, 5.435]]}}, "run_times": ["melt and quench on the learned potential PET-MAD-S 1.6 (with VASP's single points, to correct its pressure), 6 runs (96 to 101 atoms): 4,363 to 7,320 s each on 4 vCPUs (AMD EPYC, Intel Xeon).", "r²SCAN+rVV10 relaxation in VASP, 6 runs (96 to 101 atoms): 264 to 994 s each on 16 vCPUs (AMD EPYC).", "r²SCAN response to a field in VASP, 4 runs (96 to 101 atoms): 843 to 2,108 s each on 16 vCPUs (AMD EPYC, Intel Xeon).", "r²SCAN+rVV10 force constants in VASP, 4 runs (96 to 101 atoms): 469 to 887 s each on 16 vCPUs (AMD EPYC, Intel Xeon).", "r²SCAN+rVV10 elastic constants in VASP, 6 runs (96 to 101 atoms): 659 to 1,488 s each on 16 vCPUs (AMD EPYC).", "HSE06 levels in VASP, 4 runs (96 to 101 atoms): 176 to 298 s each on 16 vCPUs (AMD EPYC, Intel Xeon).", "r²SCAN optical spectrum in VASP, 4 runs (96 to 101 atoms): 366 to 760 s each on 16 vCPUs (AMD EPYC, Intel Xeon)."]}